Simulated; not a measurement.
{"material": "amorphous Si₆₃Al₁₇Ca₁₀Ge₁₀ oxide", "nominal_atomic_percent": {"Al": 6.04, "Ca": 3.55, "Ge": 3.55, "O": 64.48, "Si": 22.38}, "how_its_cells_were_made": "The learned potential PET-MAD-S 1.6 cooled 6 melts of about 100 atoms (starting temperature 4000 to 4200 K) at 88 to 93 K/ps, with its pressure corrected to DFT's, to 45% of their starting temperature, and then to 300 K in a few ps. VASP, in r²SCAN+rVV10 without spin, then relaxed each glass's atoms and volume at 0 K. Springs kept the hot anions from pairing. So fast a quench leaves more disorder than a real glass has, and the composition may really crystallise or unmix.", "cells": 6, "density": {"method": "The volume that VASP's r²SCAN+rVV10 gave after the learned potential's quench.", "known_error": "It was 4% from the measured density (root mean square) in 45 oxide glasses and dense films.", "g_per_cm3": 2.59}, "thermal_conductivity": {"method": "Calculated by the harmonic theory of Allen and Feldman, in r²SCAN+rVV10 without spin, by our plane-wave PAW DFT code. That relaxed each cell's atoms again at its volume, to 0.003 eV/Å, and found its force constants by perturbation theory, at 500 eV and Γ. They were interpolated to 4×4×4 wavevectors, with the long-ranged forces of the Born charges. A mode's diffusivity sums its couplings to the others by the heat flux, and we gave that sum's delta function a Gaussian's standard deviation of 1.4 to 1.5 meV, which is four spacings of the lower half of the modes. The modes have Bose–Einstein statistics, and the structure is frozen at every temperature. Anharmonicity, the long free paths of sound waves, any electrons' heat and a film's interfaces are left out.", "known_error": "It usually reads low, and it failed its check on films. For about 55 bulk oxide glasses at room temperature, it gave a median 0.8 of the measured value, and 0.65 to 1.1 for eight in ten. About a quarter of those were measured as diffusivities, which we multiplied by our own heat capacities. For 19 oxide and nitride films the median was 0.8 too, but that range was 0.5 to 1.6, and it predicted the changes between one laboratory's films no better than assuming none. In–Zn and In–Ga–Zn oxides read 0.45 to 0.75, and no oxide of Hf or Zr could be checked. Other temperatures are nearly unchecked, and the cold values can be much lower still, as Si₃N₄'s was at 100 K.", "numerical_tests": "In tests on three to fourteen oxide cells each, other k-points, a higher cutoff or HSE06 moved the value at 300 K by under 2%. Twice the atoms moved Al₂O₃'s by 2%, and SiO₂'s by −1 ± 8%. VASP's force constants, with our own sum, agreed within 3% in two cells.", "cautions": ["Some of these results are doubtful; see the notes after them."], "at_300_k_w_per_m_k": 0.828, "its_standard_error_over_the_cells": 0.02, "by_cell_at_300_k_w_per_m_k": {"1": 0.788, "2": 0.888, "3": 0.826, "4": 0.834, "5": 0.778, "6": 0.856}, "thermal_diffusivity_at_300_k_mm2_per_s": 0.456, "by_temperature_w_per_m_k": {"100 K": 0.433, "150 K": 0.589, "200 K": 0.695, "250 K": 0.771, "300 K": 0.828, "400 K": 0.906, "500 K": 0.955, "600 K": 0.987}, "notes_on_the_results": {"cautions": ["In cells 1 and 3, some interpolated modes away from Γ are imaginary, and are left out."]}}, "minimum_thermal_conductivity": {"method": "Cahill and Pohl's formula, for comparison, with the speeds of sound from Voigt's averages of VASP's r²SCAN+rVV10 elastic constants. For those a learned potential proposed how the ions follow a strain.", "known_error": "For about 75 oxides and nitrides, the value at 300 K was a median 1.0 times the measured one, and 0.7 to 1.6 for eight in ten. Such cells' Young's moduli average about a fifth under the measured ones, so the speeds are probably a tenth low.", "longitudinal_and_transverse_speeds_km_per_s": [5.42, 3.22], "at_300_k_w_per_m_k": 0.99, "at_high_temperature_w_per_m_k": 1.1}, "thermodynamics": {"method": "Our harmonic sums over the same r²SCAN+rVV10 modes of our DFT code, at constant volume.", "known_error": "They weren't checked against measurements. They leave out anharmonicity, expansion, the glass transition and the configurational entropy.", "heat_capacity_j_per_g_k": {"100 K": 0.263, "150 K": 0.405, "200 K": 0.523, "250 K": 0.621, "300 K": 0.701, "400 K": 0.822, "500 K": 0.903, "600 K": 0.957}, "vibrational_entropy_at_300_k_j_per_k_and_mole_of_atoms": 15.3, "zero_point_energy_mev_per_atom": 96.5}, "vibrations": {"method": "Our sums over the same harmonic r²SCAN+rVV10 modes and Allen–Feldman diffusivities of our DFT code, with the cells pooled. A participation ratio is 1 where all atoms share a mode's energy equally.", "known_error": "They weren't checked against measurements. In four cells of various glasses, VASP's wavenumbers agreed within about 5 cm⁻¹ (root mean square). So small a cell describes the lowest band poorly, and overstates a localised mode's participation ratio.", "columns": ["per cent of the modes", "their mean diffusivity in mm²/s", "per cent of the conductivity at 300 K", "their mean participation ratio at Γ", "per cent of the infrared intensity at Γ, by the Born charges of every cell"], "by_wavenumber_per_cm": {"0 to 100": [6.7, 0.858, 20.1, 0.41, 0.3], "100 to 200": [13.0, 0.657, 28.8, 0.43, 1.4], "200 to 300": [13.3, 0.491, 20.4, 0.45, 3.1], "300 to 400": [12.9, 0.37, 13.4, 0.46, 5.3], "400 to 500": [10.9, 0.284, 7.6, 0.43, 9.2], "500 to 600": [6.2, 0.223, 2.8, 0.34, 3.8], "600 to 700": [6.2, 0.251, 2.6, 0.3, 5.6], "700 to 800": [6.7, 0.198, 1.8, 0.26, 6.7], "800 to 900": [4.4, 0.105, 0.5, 0.15, 6.9], "900 to 1000": [5.5, 0.108, 0.5, 0.12, 20.2], "1000 to 1100": [7.7, 0.197, 0.9, 0.19, 24.4], "1100 to 1200": [5.5, 0.256, 0.6, 0.16, 11.0], "1200 to 1300": [0.9, 0.17, 0.1, 0.04, 2.1]}}, "dielectric_response": {"method": "Perturbation theory in r²SCAN+rVV10 by our DFT code, on a shifted 2×2×2 mesh, with the ions' part from the harmonic modes at Γ. One soft mode can dominate that part in a cell, so these are medians over every cell.", "known_error": "These weren't themselves checked against measurements. In 356 oxide cells both constants were a median 2% above those of a method in VASP, whose static constant erred by about 25% against measured oxides. That one was 1.6 to 1.8 times too high for five of nine films with much La or Zr, and only 0.4 to 0.6 of the four highest measured constants, those of Nb₂O₅, SrTa₂O₆, LaLuO₃ and a bismuth borate.", "electronic_dielectric_constant": 2.38, "static_dielectric_constant": 5.53, "mean_born_charges_e": {"Al": 2.68, "Ca": 2.33, "Ge": 3.21, "O": -1.66, "Si": 3.17}}, "run_times": ["r²SCAN+rVV10 relaxation, perturbation theory with a field and Allen–Feldman sums in our DFT code, 6 runs (98 to 101 atoms): 408 to 482 s each on 16 vCPUs (AMD EPYC)."]}